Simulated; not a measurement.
{"formula": "Sr3Ge2O7", "space_group": "I4/mmm", "property": "infrared spectrum", "method": {"name": "r²SCAN, from the harmonic vibrations at Γ and the Born charges", "program": "dft", "known_error": "In our tests of r²SCAN on 200 measured infrared and Raman lines of 41 crystals, half of the frequencies were within 1.6% and nine in ten within 7%, soft ones worst, but no intensity was compared with a measurement."}, "notes": ["By symmetry, the optical modes are 4A1g + B1g + 5Eg, seen in Raman spectra alone; 5A2u + 6Eu, seen in infrared spectra alone; and B2u, seen in neither.", "Only a few kinds of bond are examined in naming a mode's motion, so it may also stretch others.", "The lines are at their harmonic, transverse frequencies. Stability away from Γ wasn't calculated. Intensities are areas, averaged over directions and for a mole of the formula as it's written. A relative one has the largest as 100, and is null where symmetry forbids the line. Brackets give the direction of the field that is absorbed. Only the main shares of the kinetic energy are given.", "The remaining notes are on the crystal's structure and ground state.", "The gap in r²SCAN is typically 20 to 30% too narrow, by our tests."], "values": {"infrared_active_lines": 11, "strongest_line_cm-1": 272, "its_intensity_km_per_mol": 4127, "total_intensity_km_per_mol": 9625, "highest_polar_longitudinal_frequency_cm-1": 715, "lines": [{"frequency_cm-1": 105, "symmetry": "Eg", "relative_intensity": null, "raman_active": true, "kinetic_energy": "Sr 67%, Ge 22%"}, {"frequency_cm-1": 124, "symmetry": "Eu (⊥ c)", "relative_intensity": 0, "raman_active": false, "kinetic_energy": "Sr 99%"}, {"frequency_cm-1": 178, "symmetry": "A1g", "relative_intensity": null, "raman_active": true, "kinetic_energy": "Sr 74%"}, {"frequency_cm-1": 178, "symmetry": "Eu (⊥ c)", "relative_intensity": 16, "raman_active": false, "kinetic_energy": "Sr 50%, Ge 30%, O 20%"}, {"frequency_cm-1": 183, "symmetry": "Eg", "relative_intensity": null, "raman_active": true, "kinetic_energy": "Ge 51%, Sr 32%, O 16%"}, {"frequency_cm-1": 189, "symmetry": "A2u (∥ c)", "relative_intensity": 0, "raman_active": false, "kinetic_energy": "Sr 94%"}, {"frequency_cm-1": 201, "symmetry": "A2u (∥ c)", "relative_intensity": 9, "raman_active": false, "kinetic_energy": "Sr 52%, Ge 29%, O 19%"}, {"frequency_cm-1": 239, "symmetry": "A1g", "relative_intensity": null, "raman_active": true, "kinetic_energy": "Ge 63%, Sr 24%"}, {"frequency_cm-1": 272, "symmetry": "Eu (⊥ c)", "relative_intensity": 100, "raman_active": false, "kinetic_energy": "O 64%, Ge 36%"}, {"frequency_cm-1": 291, "symmetry": "Eg", "relative_intensity": null, "raman_active": true, "kinetic_energy": "O 75%, Ge 24%"}, {"frequency_cm-1": 304, "symmetry": "Eu (⊥ c)", "relative_intensity": 13, "raman_active": false, "kinetic_energy": "O 97%"}, {"frequency_cm-1": 315, "symmetry": "Eu (⊥ c)", "relative_intensity": 3, "raman_active": false, "kinetic_energy": "O 99%"}, {"frequency_cm-1": 316, "symmetry": "Eg", "relative_intensity": null, "raman_active": true, "kinetic_energy": "O 99%"}, {"frequency_cm-1": 322, "symmetry": "B2u", "relative_intensity": null, "raman_active": false, "kinetic_energy": "O 100%"}, {"frequency_cm-1": 336, "symmetry": "B1g", "relative_intensity": null, "raman_active": true, "kinetic_energy": "O 100%"}, {"frequency_cm-1": 364, "symmetry": "A2u (∥ c)", "relative_intensity": 44, "raman_active": false, "kinetic_energy": "O 63%, Ge 37%"}, {"frequency_cm-1": 491, "symmetry": "A1g", "relative_intensity": null, "raman_active": true, "kinetic_energy": "O 89%"}, {"frequency_cm-1": 558, "symmetry": "A2u (∥ c)", "relative_intensity": 15, "raman_active": false, "kinetic_energy": "O 97%", "motion": "stretches Ge–O"}, {"frequency_cm-1": 606, "symmetry": "A1g", "relative_intensity": null, "raman_active": true, "kinetic_energy": "O 85%", "motion": "stretches Ge–O"}, {"frequency_cm-1": 610, "symmetry": "Eu (⊥ c)", "relative_intensity": 31, "raman_active": false, "kinetic_energy": "O 98%", "motion": "stretches Ge–O"}, {"frequency_cm-1": 611, "symmetry": "Eg", "relative_intensity": null, "raman_active": true, "kinetic_energy": "O 98%", "motion": "stretches Ge–O"}, {"frequency_cm-1": 679, "symmetry": "A2u (∥ c)", "relative_intensity": 3, "raman_active": false, "kinetic_energy": "O 97%", "motion": "stretches Ge–O"}]}, "structure": {"cell": {"a": 3.823, "c": 19.938}, "sites": [["Sr", "2a", 0, 0, 0], ["Sr", "4e", 0, 0, 0.1838], ["Ge", "4e", 0, 0, 0.404], ["O", "2b", 0, 0, 0.5], ["O", "4e", 0, 0, 0.3094], ["O", "8g", 0, 0.5, 0.0947]], "relaxed_in": "r²SCAN", "starting_structure": "a calculated one from the Open Quantum Materials Database"}, "ground_state": {"method": "r²SCAN", "program": "dft", "energy_above_hull_meV_per_atom": 76, "magnetic_order": "none"}, "notes_on_the_results": {"notes": ["The Born charges, as means over directions and each element's atoms, are 2.50 for Sr, 4.33 for Ge and −2.31 for O. A line's dipole needn't follow from the mean Born charges, since their principal values run from −3.51 to −1.67 for O."]}, "run_times": {"this_property": ["r²SCAN DFPT Γ-point phonons, permittivity and Born charges with their ground state (12 atoms, 100 k-points, further k-points of its own for the field's response): 74 s on 4 vCPUs (Intel Xeon Platinum 8375C)."]}}